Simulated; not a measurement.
{"formula": "ScPd4Al3", "space_group": "R-3m", "property": "relaxed structure and formation energy", "method": {"name": "r²SCAN", "program": "dft", "known_error": "On alloys and other crystals with few anions or none in our tests, it missed measured formation enthalpies by 0.05 eV per atom and volumes by 1.5% on average. Its competing phases and elements may have used any of our builds. Put on one zero, their energies agreed within 0.13 meV per atom in nine of ten, but about one magnetic run in fifty ended in another state."}, "notes": ["A learned potential took the relaxation's first steps, and DFT finished it. No distortion of lower symmetry was looked for, except any that an order of spins or orbitals brings, so the crystal may be unstable against one.", "The hull is built from a list of measured and predicted phases of these elements, in the same method. Most of those were relaxed by a learned potential and then loosely by DFT, which in a few left the potential's cell as it was.", "In our tests the cohesive energies of 22 transition metals missed by 0.4 eV per atom on average, and a compound carries its elements' errors in proportion.", "The states at the Fermi level are averaged over about 0.1 eV.", "A label such as Pd1 counts that element's sites, in the structure's order.", "The formation energy is relative to hcp Sc (ferromagnetic in r²SCAN, unlike the real metal; the moments lower that metal by about 40 meV per Sc atom), fcc Pd (ferromagnetic in r²SCAN, unlike the real metal; the moments lower that metal by about 10 meV per Pd atom) and fcc Al.", "Our list of phases has no other structure of this formula, so none was compared."], "structure": {"cell": {"a": 4.396, "c": 21.665}, "sites": [["Sc", "3a", 0, 0, 0], ["Pd", "6c", 0, 0, 0.1282], ["Pd", "6c", 0, 0, 0.3814], ["Al", "3b", 0, 0, 0.5], ["Al", "6c", 0, 0, 0.2491]], "relaxed_in": "r²SCAN", "before_relaxation": {"source": "a calculated one from the Alexandria database", "space_group": "R-3m", "cell": {"a": 4.432, "c": 21.785}, "sites": [["Sc", "3a", 0, 0, 0], ["Pd", "6c", 0, 0, 0.1285], ["Pd", "6c", 0, 0, 0.381], ["Al", "3b", 0, 0, 0.5], ["Al", "6c", 0, 0, 0.2501]]}}, "values": {"formation_energy_eV_per_atom": -0.917, "energy_above_hull_meV_per_atom": 29, "cohesive_energy_eV_per_atom": 4.82, "band_gap_eV": 0.0, "states_at_fermi_level_per_eV_per_atom": 0.39, "unenhanced_sommerfeld_coefficient_mJ_per_K2_per_mol_of_atoms": 0.93, "density_g_per_cm3": 7.58, "volume_Å3_per_atom": 15.11, "magnetic_order": "none", "dimensions_of_bonding": 3, "is_polar": false, "nearest_neighbours_Å": {"Pd–Al": 2.57, "Sc–Pd": 2.74}, "neighbours": {"Sc": "8 Pd (6 at 2.74 and 2 at 2.78 Å) and 6 Al at 3.13 Å", "Pd1": "7 Al (1 at 2.62, 3 at 2.67 and 3 at 2.71 Å), 1 Sc at 2.78 Å and 6 Pd (3 at 3.04 and 3 at 3.07 Å)", "Pd2": "5 Al (1 at 2.57, 3 at 2.66 and 1 at 2.87 Å), 3 Sc at 2.74 Å and 3 Pd at 3.07 Å", "Al1": "8 Pd (2 at 2.57 and 6 at 2.67 Å) and 6 Al at 3.10 Å", "Al2": "8 Pd at 2.62 to 2.87 Å, 3 Al at 3.10 Å and 3 Sc at 3.13 Å"}, "lowest_mixture_of_other_formulas": [{"formula": "PdAl", "space_group": "P2_13", "share_of_atoms": 0.5, "formation_energy_eV_per_atom": -0.926, "structure_is_from": "the Materials Project"}, {"formula": "ScPd2Al", "space_group": "Fm-3m", "share_of_atoms": 0.5, "formation_energy_eV_per_atom": -0.965, "structure_is_from": "the Materials Project"}], "energy_above_that_mixture_meV_per_atom": 29}, "notes_on_the_results": {"notes": ["The relaxed crystal is itself among the listed phases, one from Alexandria.", "No lower state came from starting with parallel spins."]}, "run_times": {"relaxation_and_ground_state": ["The learned potential PET-MAD, first guess at the structure, which DFT may not use (8 atoms): 12 s on 4 vCPUs (AMD EPYC).", "r²SCAN single point, 5 runs (8 atoms): from 6 s (256 k-points, light settings) to 12 s (864 k-points) on 4 vCPUs (AMD EPYC), summing to 45 s.", "r²SCAN relaxation, 2 runs (8 atoms): 9 s (392 k-points, 6 steps) and 12 s (864 k-points, 5 steps) on 16 vCPUs (AMD EPYC).", "r²SCAN single point with band energies (8 atoms, 392 k-points, bands at 180 k-points): 21 s on 4 vCPUs (AMD EPYC).", "Together these used 11 vCPU-minutes."]}}